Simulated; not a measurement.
{"formula": "Y2Mn3Sb3O14", "space_group": "C2/m", "property": "relaxed structure and formation energy", "method": {"name": "r²SCAN+U (U = 1.7 eV on Mn)", "program": "dft", "known_error": "On oxides and halides with a U in our tests, it missed measured formation enthalpies by 0.03 eV per atom and volumes by 1% on average. Its competing phases and elements may have used any of our builds. Put on one zero, their energies agreed within 0.13 meV per atom in nine of ten, but about one magnetic run in fifty ended in another state."}, "notes": ["A learned potential took the relaxation's first steps, and DFT finished it. No distortion of lower symmetry was looked for, except any that an order of spins or orbitals brings, so the crystal may be unstable against one.", "The values with spin–orbit coupling rest on a further run, with no atom moved and the spins started along c. All the others leave it out.", "The hull is built from a list of measured and predicted phases of these elements, in the same method. Most of those were relaxed by a learned potential and then loosely by DFT, which in a few left the potential's cell as it was.", "The energies of the metals with a U, and of O₂, F₂ and Cl₂, each have a shift that is fitted to measured formation enthalpies.", "A label such as Mn1 counts that element's sites, in the structure's order.", "Our list of phases has no other structure of this formula, so none was compared.", "The relaxed crystal is itself among the listed phases, one from the Materials Project.", "In our tests on oxides of divalent Mn or Ni, the gap in r²SCAN with a U was mostly too narrow, by up to 1.8 eV.", "r²SCAN+U can choose the wrong magnetic order, or give one to a crystal that really has none."], "caution": "Some of these results are doubtful; see the notes after them.", "structure": {"cell": {"a": 12.189, "b": 7.268, "c": 7.208, "beta": 123.96}, "sites": [["Y", "4e", 0.25, 0.25, 0], ["Mn", "2a", 0, 0, 0], ["Mn", "2c", 0, 0, 0.5], ["Mn", "2d", 0, 0.5, 0.5], ["Sb", "2b", 0, 0.5, 0], ["Sb", "4f", 0.25, 0.25, 0.5], ["O", "4i", 0.1163, 0, 0.8695], ["O", "4i", 0.1732, 0, 0.4385], ["O", "4i", 0.4072, 0, 0.1445], ["O", "8j", 0.123, 0.294, 0.1759], ["O", "8j", 0.1287, 0.304, 0.5887]], "relaxed_in": "r²SCAN+U (U = 1.7 eV on Mn)", "before_relaxation": {"source": "a calculated one from the Alexandria database", "space_group": "C2/m", "cell": {"a": 12.342, "b": 7.351, "c": 7.288, "beta": 123.96}, "sites": [["Y", "4e", 0.25, 0.25, 0], ["Mn", "2a", 0, 0, 0], ["Mn", "2c", 0, 0, 0.5], ["Mn", "2d", 0, 0.5, 0.5], ["Sb", "2b", 0, 0.5, 0], ["Sb", "4f", 0.25, 0.25, 0.5], ["O", "4i", 0.1175, 0, 0.8707], ["O", "4i", 0.1717, 0, 0.4359], ["O", "4i", 0.4075, 0, 0.1457], ["O", "8j", 0.1232, 0.2929, 0.1745], ["O", "8j", 0.1287, 0.3023, 0.5897]]}}, "values": {"formation_energy_eV_per_atom": -2.367, "energy_above_hull_meV_per_atom": 9, "band_gap_eV": 1.42, "gap_is_direct": false, "least_direct_gap_eV": 1.55, "density_g_per_cm3": 5.84, "volume_Å3_per_atom": 12.04, "magnetic_order": "ferrimagnetic", "kind_of_order_is_decided_in_this_method": false, "net_moment_μB_per_formula_unit": 4.0, "formation_energy_with_spin_orbit_eV_per_atom": -2.361, "band_gap_with_spin_orbit_eV": 1.42, "dimensions_of_bonding": 3, "is_polar": false, "nearest_neighbours_Å": {"Sb–O": 1.92, "Mn–O": 1.94, "Y–O": 2.26}, "neighbours": {"Y": "8 O at 2.26 to 2.51 Å", "Mn1": "8 O (2 at 2.09, 4 at 2.51 and 2 at 2.64 Å, the nearest two 180° apart)", "Mn2": "8 O (2 at 2.21, 2 at 2.39 and 4 at 2.58 Å)", "Mn3": "6 O (4 at 1.94 and 2 at 2.15 Å) [MnO₆ octahedron, uneven bonds, angles 79 to 101°]", "Sb1 and Sb2": "6 O at 1.92 to 1.99 Å [SbO₆ octahedron, angles 83 to 97°]", "O1": "2 Mn at 2.09 and 2.21 Å and 2 Y at 2.26 Å", "O2": "2 Sb at 1.98 Å (134° apart) and 2 Mn at 2.39 and 2.64 Å", "O3": "1 Sb at 1.92 Å, 1 Mn at 2.15 Å (Sb–O–Mn 125°) and 2 Y at 2.41 Å", "O4": "2 Sb at 1.98 and 1.99 Å (133° apart), 1 Mn at 2.51 Å and 1 Y at 2.51 Å", "O5": "2 Mn at 1.94 and 2.58 Å, 1 Sb at 1.95 Å and 1 Y at 2.50 Å"}, "shortest_distances_of_other_pairs_Å": {"Y–Mn": 3.55, "Y–Sb": 3.55, "Mn–Sb": 3.55, "Mn–Mn": 3.6, "Y–Y": 3.63, "Sb–Sb": 3.63}, "lowest_mixture_of_other_formulas": [{"formula": "Y3Mn2Sb3O14", "space_group": "R-3m", "share_of_atoms": 0.5, "formation_energy_eV_per_atom": -2.62, "structure_is_from": "the Materials Project"}, {"formula": "MnSb2O6", "space_group": "P321", "share_of_atoms": 0.204, "formation_energy_eV_per_atom": -1.791, "structure_is_from": "the Materials Project"}, {"formula": "Mn3O4", "space_group": "I4_1/amd", "share_of_atoms": 0.159, "formation_energy_eV_per_atom": -2.061}, {"formula": "YSbO4", "space_group": "P-1", "share_of_atoms": 0.136, "formation_energy_eV_per_atom": -2.728, "structure_is_from": "the Materials Project"}], "energy_above_that_mixture_meV_per_atom": 9}, "notes_on_the_results": {"notes": ["Through its 8 O, Y shares edges with 2 Y, 6 Mn and 4 Sb. Through its 8 O, Mn1 shares edges with 4 Y, 2 Mn and 6 Sb. Through its 8 O, Mn2 shares edges with 4 Y, 4 Mn and 4 Sb. Through its 6 O, Mn3 shares edges with 4 Y and 2 Mn, and corners with 6 Sb. Through its 6 O, Sb1 shares edges with 4 Y and 2 Mn, and corners with 2 Mn and 4 Sb (Sb–O–Sb 133°). Through its 6 O, Sb2 shares edges with 2 Y and 4 Mn, and corners with 2 Mn and 4 Sb (Sb–O–Sb 133 to 134°).", "The formation energy is relative to hcp Y (ferromagnetic in r²SCAN, unlike the real metal; the moments lower that metal by about 40 meV per Y atom), Mn's fitted energy, rhombohedral Sb and O₂'s fitted energy.", "The magnetic order is undecided, since the lowest states are too close to rank with confidence.", "The gap depends on the order: in r²SCAN+U and on the same k-points, another state, with opposed spins and no net moment, has a gap that is 0.08 eV wider.", "Occupations of the d shells' natural orbitals, out of 1 for each spin, with U = 1.7 eV on Mn: Mn1, majority 1.00 × 4, 0.97 and minority 0.10, 0.04 × 2, 0.03, 0.02; Mn2, majority 1.00 × 4, 0.99 and minority 0.09, 0.04, 0.03, 0.02 × 2; Mn3, majority 1.00, 0.99 × 2, 0.98, 0.43 and minority 0.24, 0.15, 0.08, 0.06, 0.05.", "The electrons with a U may settle in several states, and this is the lowest that a search found in this cell.", "The band gap is indirect, from the zone-boundary point k = (1, 0, 0) to the zone-boundary point k = (0.5, 0.5, 0). Both edges of the gap belong to the majority spin. The least direct gap within one spin lies at a point near k = (0.68, 0.32, −0.04). Here k is in the reciprocal axes of the conventional cell."]}, "run_times": {"relaxation_and_ground_state": ["The learned potential PET-OMat, first guess at the structure, which DFT may not use (22 atoms): 10 s on 4 vCPUs (AMD EPYC).", "r²SCAN+U single point, 18 runs (spin-polarised): from 9 s (44 atoms, 12 k-points, light settings) to 35 s (44 atoms, 72 k-points) on 16 vCPUs (AMD EPYC), summing to 5.3 min.", "r²SCAN+U single point, 11 runs (22 atoms, spin-polarised, light settings): from 13 s (24 k-points) to 21 s (32 k-points) on 4 vCPUs (AMD EPYC), summing to 3.0 min.", "r²SCAN+U search for the lowest filling of the orbitals, 2 runs (22 atoms, 2×2×2 k-mesh, spin-polarised, light settings): 16 to 60 s each on 4 vCPUs (AMD EPYC).", "r²SCAN+U relaxation (22 atoms, 48 k-points, spin-polarised, 8 steps): 16 s on 16 vCPUs (AMD EPYC).", "r²SCAN+U single point with band energies, 4 runs (22 atoms, spin-polarised): from 12 s (24 k-points, bands at 16 k-points) to 27 s (144 k-points, bands at 78 k-points) on 16 vCPUs (AMD EPYC), summing to 85 s.", "r²SCAN+U+SOC single point with band energies (22 atoms, 24 k-points, bands at 16 k-points): 29 s on 16 vCPUs (AMD EPYC).", "Together these used 2.3 vCPU-hours."]}}